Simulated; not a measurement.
{"formula": "Rb3CaSn2Br9", "space_group": "P-3m1", "property": "orbital make-up of the electronic states", "method": {"name": "r²SCAN+rVV10, with Löwdin's projections of the states", "program": "our DFT code", "known_error": "In our tests on 61 crystals, our DFT code and VASP agreed within 0.05 eV on a centre and 1 point on a share nine times in ten, but another choice of orbitals often changes a share by 10 to 60% of itself, and typically moves a centre by 0.1 eV, or by 0.3 for an early metal's d and 0.7 for a metal's p."}, "notes": ["Our DFT code projects the states on free atoms' orbitals, made orthogonal by Löwdin's method, and our own script averages over energy, so counts and shares are approximate.", "A shell's centre is the mean energy of the middle 80% of its filled states, over all its element's atoms, and its marks are the means around their 10% and 90% points. Its count includes its share of the bonds, so a formally empty shell has one too.", "Energies are from the valence-band top, and states are counted down to −17 eV. A shell may have gaps between its marks, so its centre is a mean and needn't be a level. Weight in a distant band can pull a mark far out, and the centre too.", "The shares of the highest filled and the lowest empty state are means over any states that are degenerate with them. Those within 0.3 eV can differ, since a flatter band nearby can outweigh that state.", "The rest of the states lies in shells that aren't named, such as most elements' outer s, or in no orbital, as between the atoms. Most metals' empty p shells aren't projected on, so their neighbours' counts and shares take in part of that weight.", "The empty d shell of Ca is projected on for the shares, and not for the counts.", "The d shell of Ca is wide enough to take in part of the neighbours' states, so its weight in the filled states can be too high.", "These states are calculated without spin–orbit coupling, which would split Br 4p, Rb 4p and Sn 5p.", "The remaining notes are on the crystal's structure and ground state.", "The gap of a halide in r²SCAN+rVV10 is typically 25 to 35% too narrow, by our tests.", "With spin–orbit coupling a gap in r²SCAN+rVV10 is usually too narrow, so it needn't be nearer the real one than the gap without."], "structure": {"cell": {"a": 8.095, "c": 9.962}, "sites": [["Rb", "1a", 0, 0, 0], ["Rb", "2d", "1/3", "2/3", 0.3521], ["Ca", "1b", 0, 0, 0.5], ["Sn", "2d", "1/3", "2/3", 0.8336], ["Br", "3e", 0.5, 0, 0], ["Br", "6i", 0.165, 0.835, 0.6622]], "relaxed_in": "r²SCAN+rVV10", "starting_structure": "a calculated one from the Alexandria database"}, "values": {"filled_shells": {"Rb 4p": {"electrons_per_atom": 6.0, "centre_eV": -11.44, "lower_mark_eV": -11.5, "upper_mark_eV": -11.4}, "Sn 5s": {"electrons_per_atom": 1.9, "centre_eV": -5.45, "lower_mark_eV": -8.9, "upper_mark_eV": -0.6}, "Sn 5p": {"electrons_per_atom": 1.5, "centre_eV": null, "lower_mark_eV": null, "upper_mark_eV": -2.6}, "Br 4p": {"electrons_per_atom": 5.6, "centre_eV": -2.88, "lower_mark_eV": -4.3, "upper_mark_eV": -2.0}}, "shares_within_0.3_eV_of_the_valence_band_top_percent": {"Br 4p": 53, "Sn 5s": 35, "Sn 5p": 6, "Ca 3d": 2, "the rest": 4}, "shares_within_0.3_eV_of_the_conduction_band_bottom_percent": {"Sn 5p": 72, "Br 4p": 8, "Ca 3d": 3, "the rest": 17}, "shares_of_the_highest_filled_state_percent": {"Br 4p": 56, "Sn 5s": 36, "Sn 5p": 5, "the rest": 3}, "shares_of_the_lowest_empty_state_percent": {"Sn 5p": 70, "Br 4p": 4, "Ca 3d": 2, "the rest": 24}}, "ground_state": {"method": "r²SCAN+rVV10", "program": "our DFT code", "energy_above_hull_meV_per_atom": 72, "magnetic_order": "none"}, "notes_on_the_results": {"notes": ["Part of Sn 5p lies far down, among the s bands, which pull its lower mark down to −15.2 eV, and can pull its centre too, which comes out at −5.66 eV, so neither is given as a value.", "The highest energy at which Rb 4p holds most of the states is −11.40 eV, and the next band begins 3.40 eV above that."]}, "run_times": {"this_property": ["Our DFT code, r²SCAN+rVV10 single point with density of states, 2 runs (15 atoms, 48 k-points, 384-point k-mesh for the density of states): 35 to 38 s each on 16 vCPUs (Intel Xeon).", "Of these, the runs added for the analysis of the shells (methods run: r²SCAN+rVV10) used 10 vCPU-minutes.", "Of these, the runs added for the analysis of the band edges (methods run: r²SCAN+rVV10) used 9.3 vCPU-minutes.", "A calculation may also rest on runs that weren't added for it."]}}